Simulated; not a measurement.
{"formula": "Ge2SiS6", "space_group": "Ibam", "property": "phonon spectrum", "method": {"name": "harmonic phonons by finite displacements in r²SCAN", "program": "Our DFT code for the forces and phonopy 4.13 for the interpolation, with our own scripts for the force constants and sums", "known_error": "In our tests of r²SCAN, 11 of 136 crystals with a measured structure had an imaginary mode, and in 7 crystals whose lowest mode was at 20i to 73i cm⁻¹, VASP's lay within 9 cm⁻¹ of it."}, "notes": ["The force constants are from frozen waves at 5 distinct wavevectors, on a superlattice that is at least 11 Å across.", "The LO–TO splitting is from Born charges and ε∞ found by perturbation theory in our DFT code with r²SCAN.", "The optical frequencies at Γ are without the shift of the longitudinal modes.", "The zone's boundary is listed only where a wave doubles the cell.", "The dispersion's lines are in the reciprocal axes of the conventional cell, and run from Γ up to the wave that doubles the primitive cell. A point with * is interpolated, which is least sure for the lowest branches, and can make a real mode imaginary. At ζ = 0 the longitudinal modes have their shift for that direction.", "A negative frequency is an imaginary one.", "Wavevectors q are in the reciprocal axes of the conventional cell.", "The remaining notes are on the crystal's structure and ground state.", "The gap in r²SCAN is typically 20 to 30% too narrow, by our tests."], "caution": "Some of these results are doubtful; see the notes after them.", "structure": {"cell": {"a": 5.983, "b": 12.701, "c": 11.409}, "sites": [["Ge", "8j", 0.0899, 0.1688, 0], ["Si", "4a", 0, 0, 0.25], ["S", "8j", 0.2175, 0.3344, 0], ["S", "16k", 0.2416, 0.0902, 0.1565]], "relaxed_in": "r²SCAN", "starting_structure": "a calculated one from the Alexandria database"}, "values": {"has_imaginary_modes": true, "most_imaginary_frequency_cm-1": -30, "most_imaginary_at": "Γ", "highest_frequency_cm-1": 613, "optical_frequencies_at_gamma_cm-1": [-30, 21, 62, 73, 75, 77, 82, 103, 109, 119, 119, 125, 132, 133, 134, 135, 141, 146, 155, 162, 162, 166, 175, 209, 228, 238, 251, 306, 314, 343, 343, 350, 350, 355, 369, 377, 378, 383, 386, 391, 391, 394, 412, 432, 432, 468, 480, 492, 513, 560, 599], "highest_longitudinal_frequency_at_gamma_cm-1": 613, "frequencies_at_zone_boundary_cm-1": {"q = (0, 0, 1)": [-28, 48, 49, 63, 65, 79, 85, 86, 89, 90, 96, 98, 99, 108, 111, 113, 113, 118, 122, 148, 149, 157, 161, 168, 168, 181, 213, 224, 239, 250, 302, 304, 349, 351, 353, 354, 370, 378, 379, 382, 384, 385, 387, 395, 400, 405, 434, 436, 470, 478, 513, 529, 561, 602], "q = (1/2, 1/2, 0)": [-6, 41, 42, 58, 63, 72, 78, 91, 92, 97, 98, 104, 105, 109, 114, 119, 130, 135, 137, 139, 149, 155, 156, 157, 167, 168, 216, 222, 243, 253, 327, 328, 330, 347, 349, 350, 356, 374, 374, 385, 386, 394, 396, 398, 402, 412, 427, 428, 469, 480, 495, 516, 563, 604], "q = (0, 1/2, 1/2)": [28, 28, 42, 42, 49, 49, 78, 78, 91, 91, 96, 96, 105, 105, 120, 120, 132, 132, 144, 144, 154, 154, 161, 161, 169, 169, 220, 220, 245, 245, 306, 306, 347, 347, 357, 357, 369, 369, 377, 377, 384, 384, 391, 391, 404, 404, 433, 433, 489, 489, 501, 501, 587, 587], "q = (1/2, 0, 1/2)": [38, 38, 60, 60, 64, 64, 75, 75, 95, 95, 99, 99, 106, 106, 117, 117, 138, 138, 140, 140, 153, 153, 158, 158, 162, 162, 219, 219, 248, 248, 325, 325, 338, 338, 354, 354, 368, 368, 378, 378, 388, 388, 395, 395, 408, 408, 426, 426, 484, 484, 495, 495, 587, 587]}, "dispersion_cm-1": {"(ζ, 0, 0)": {"ζ = 0": [-30, 0, 0, 0, 21, 62, 73, 75, 77, 82, 103, 109, 119, 119, 125, 132, 133, 135, 136, 141, 146, 155, 162, 163, 166, 175, 209, 228, 238, 251, 306, 315, 343, 343, 350, 350, 355, 369, 377, 378, 386, 391, 391, 394, 400, 424, 432, 432, 468, 480, 492, 513, 560, 613], "ζ = 1/2*": [-13, 46, 48, 65, 67, 68, 75, 78, 82, 94, 97, 105, 109, 111, 123, 127, 127, 129, 139, 139, 148, 154, 155, 156, 168, 169, 215, 222, 243, 253, 326, 327, 331, 348, 349, 349, 356, 374, 377, 382, 390, 396, 396, 396, 398, 412, 427, 428, 469, 480, 496, 516, 563, 604], "ζ = 1": [-28, 48, 49, 63, 65, 79, 85, 86, 89, 90, 96, 98, 99, 108, 111, 113, 113, 118, 122, 148, 149, 157, 161, 168, 168, 181, 213, 224, 239, 250, 302, 304, 349, 351, 353, 354, 370, 378, 379, 382, 384, 385, 387, 395, 400, 405, 434, 436, 470, 478, 513, 529, 561, 602]}, "(0, ζ, 0)": {"ζ = 0": [-30, 0, 0, 0, 21, 62, 73, 75, 77, 82, 103, 109, 119, 119, 125, 132, 134, 135, 141, 141, 146, 158, 162, 162, 166, 175, 209, 234, 238, 251, 306, 314, 343, 345, 350, 350, 355, 369, 377, 383, 386, 391, 391, 394, 409, 412, 432, 432, 468, 480, 492, 531, 560, 599], "ζ = 1/2*": [-29, 36, 37, 49, 54, 65, 70, 74, 75, 89, 96, 104, 113, 116, 120, 124, 125, 129, 130, 144, 151, 152, 161, 167, 170, 177, 211, 228, 239, 251, 305, 306, 348, 350, 351, 354, 357, 375, 377, 383, 383, 389, 391, 394, 403, 408, 433, 434, 469, 479, 502, 530, 561, 601], "ζ = 1": [-28, 48, 49, 63, 65, 79, 85, 86, 89, 90, 96, 98, 99, 108, 111, 113, 113, 118, 122, 148, 149, 157, 161, 168, 168, 181, 213, 224, 239, 250, 302, 304, 349, 351, 353, 354, 370, 378, 379, 382, 384, 385, 387, 395, 400, 405, 434, 436, 470, 478, 513, 529, 561, 602]}, "(0, 0, ζ)": {"ζ = 0": [-30, 0, 0, 0, 21, 63, 73, 75, 77, 82, 103, 109, 119, 119, 125, 133, 134, 135, 141, 145, 146, 155, 162, 162, 166, 175, 209, 228, 238, 251, 306, 314, 343, 343, 350, 355, 369, 376, 377, 378, 383, 386, 391, 391, 394, 412, 432, 432, 480, 492, 512, 513, 560, 599], "ζ = 1/2*": [12, 30, 39, 49, 54, 64, 72, 74, 85, 86, 86, 107, 111, 117, 117, 119, 130, 132, 140, 140, 148, 160, 162, 167, 167, 167, 217, 222, 244, 246, 304, 309, 346, 349, 357, 359, 365, 376, 378, 380, 383, 384, 384, 393, 401, 405, 433, 433, 483, 491, 499, 512, 586, 586], "ζ = 1": [-28, 48, 49, 63, 65, 79, 85, 86, 89, 90, 96, 98, 99, 108, 111, 113, 113, 118, 122, 148, 149, 157, 161, 168, 168, 181, 213, 224, 239, 250, 302, 304, 349, 351, 353, 354, 370, 378, 379, 382, 384, 385, 387, 395, 400, 405, 434, 436, 470, 478, 513, 529, 561, 602]}}, "density_of_states": {"bin_width_cm-1": 40, "percent_of_modes": [2, 11, 14, 14, 6, 4, 3, 3, 9, 15, 7, 1, 6, 0, 3, 1], "percent_imaginary": 0.9}, "mean_frequency_cm-1": null, "zero_point_energy_meV_per_atom": null, "vibrational_entropy_J_per_K_mol_atoms": null, "isochoric_heat_capacity_J_per_K_mol_atoms": null}, "ground_state": {"method": "r²SCAN", "program": "our DFT code", "energy_above_hull_meV_per_atom": 52, "magnetic_order": "none"}, "notes_on_the_results": {"notes": ["There are imaginary modes at 3 of the 5 wavevectors that were calculated. The lowest calculated mode is 30i cm⁻¹ at Γ. It has 92% of its kinetic energy on S. S moves furthest. So the crystal would distort at 0 K, unless zero-point motion prevents it. Heat can make such a structure stable, which harmonic phonons can't show.", "The sums over the modes don't count as values, since they need every mode to be real. With every imaginary mode, which is 0.9% of all, taken as a real one of the same size, the sums over the zone give a mean frequency of 252 cm⁻¹, a zero-point energy of 46.8 meV per atom, and at 298 K an entropy of 28.6 and a heat capacity of 21.4 J/(K·mol of atoms). The lowest gap in the spectrum runs from 181 to 209 cm⁻¹.", "The remaining notes are on the crystal's structure and ground state.", "The crystal's relaxation began in space group C2/c with 18 atoms in the primitive cell, and ended within 0.03 Å of the higher symmetry of space group Ibam."]}, "run_times": {"this_property": ["Our DFT code, r²SCAN single point, 71 runs: from 9 s (18 atoms, 64 k-points) to 44 s (36 atoms, 32 k-points) on 16 vCPUs (AMD EPYC), summing to 31 min.", "Our DFT code, r²SCAN DFPT permittivity and Born charges with their ground state (18 atoms, 45 k-points, further k-points of its own for the field's response): 48 s on 16 vCPUs (AMD EPYC).", "phonopy, phonon spectrum and thermal properties from given force constants (18 atoms): 6 s on 4 vCPUs (AMD EPYC).", "phonopy, phonon density of states from given force constants (18 atoms): 3 s on 4 vCPUs (AMD EPYC).", "phonopy, phonon dispersion from given force constants (18 atoms): 3 s on 4 vCPUs (AMD EPYC).", "Together these used 8.6 vCPU-hours."]}}